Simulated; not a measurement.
{"formula": "La2NiIr4As3", "space_group": "P-4m2", "property": "magnetic moments under pressure", "method": {"name": "r²SCAN, from cells of slightly less and more volume with the shape and atoms relaxed, at 0 K", "program": "dft", "known_error": "In our tests of r²SCAN on three strongly magnetic metals, the net moment's fall with pressure was within 12% of the measured one in two of them, but three times too small in YFe₂, and in 29 crystals whose d ln m/d ln V was 1 or more, another meta-GGA found no magnetic order in half, and typically differed by a factor of two in the rest."}, "notes": ["The values leave out spin–orbit coupling.", "The remaining notes are on the crystal's structure and ground state.", "r²SCAN can give a metal moments that are too large, or that the real one lacks, and can choose the wrong order."], "caution": "The crystal's structure or ground state is in some doubt; see the notes after the results.", "structure": {"cell": {"a": 4.231, "c": 10.148}, "sites": [["La", "2g", 0, 0.5, 0.2404], ["Ni", "1a", 0, 0, 0], ["Ir", "1c", 0.5, 0.5, 0.5], ["Ir", "1d", 0, 0, 0.5], ["Ir", "2g", 0, 0.5, 0.8763], ["As", "1b", 0.5, 0.5, 0], ["As", "2g", 0, 0.5, 0.6385]], "relaxed_in": "r²SCAN", "starting_structure": "a calculated one from the Alexandria database"}, "values": {"log_moment_slope_with_log_volume": 2.55, "hydrostatic_bulk_modulus_GPa": 171}, "ground_state": {"method": "r²SCAN", "program": "dft", "energy_above_hull_meV_per_atom": 26, "magnetic_order": "antiferromagnetic", "kind_of_order_is_decided_in_this_method": false}, "notes_on_the_results": {"notes": ["With 2% less and more volume (steps of 0.02 in ln V), and the shape and atoms relaxed, in the same magnetic order, the pressure changes by +3.59 and −3.26 GPa, which is a bulk modulus of 171 GPa. Each 1% of volume changes a by 0.36% and c by 0.28%.", "The integral of the spin density's size, which is 0.10 μB per atom, changes by −5.09% when squeezed and by +5.12% when stretched, so d ln m/d ln V is 2.55.", "The remaining notes are on the crystal's structure and ground state.", "The magnetic order is undecided, since the lowest states are too close to rank with confidence."]}, "run_times": {"this_property": ["r²SCAN relaxation in a fixed cell, 5 runs (40 atoms, 144 k-points, spin-polarised): from 4.2 min (2 steps) to 6.9 min (4 steps) on 16 vCPUs (AMD EPYC), summing to 29 min."]}}